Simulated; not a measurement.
{"formula": "Eu2SBr2", "space_group": "R-3m", "property": "relaxed structure and formation energy", "method": {"name": "r²SCAN+rVV10", "program": "dft", "known_error": "On layered crystals in our tests, it missed measured formation enthalpies by 0.08 eV per atom and volumes by 1.9% on average. Its competing phases and elements may have used any of our builds. Put on one zero, their energies agreed within 0.13 meV per atom in nine of ten, but about one magnetic run in fifty ended in another state."}, "notes": ["A learned potential took the relaxation's first steps, and DFT finished it. No distortion of lower symmetry was looked for, except any that an order of spins or orbitals brings, so the crystal may be unstable against one.", "The hull is built from a list of measured and predicted phases of these elements, in the same method. Most of those were relaxed by a learned potential and then loosely by DFT, which in a few left the potential's cell as it was.", "Our list of phases has no other structure of this formula, so none was compared.", "r²SCAN can make the volume of a compound of divalent Eu 5% too small.", "r²SCAN+rVV10 can choose the wrong magnetic order, or give one to a crystal that really has none."], "caution": "Some of these results are doubtful; see the notes after them.", "structure": {"cell": {"a": 4.256, "c": 29.245}, "sites": [["Eu", "6c", 0, 0, 0.3898], ["S", "3a", 0, 0, 0], ["Br", "6c", 0, 0, 0.219]], "relaxed_in": "r²SCAN+rVV10", "before_relaxation": {"source": "a calculated one from the Alexandria database", "space_group": "R-3m", "cell": {"a": 4.303, "c": 31.395}, "sites": [["Eu", "6c", 0, 0, 0.3861], ["S", "3a", 0, 0, 0], ["Br", "6c", 0, 0, 0.2265]]}}, "values": {"formation_energy_eV_per_atom": -2.338, "energy_above_hull_meV_per_atom": 57, "cohesive_energy_eV_per_atom": 4.5, "band_gap_eV": 0.18, "gap_is_direct": false, "least_direct_gap_eV": 0.28, "density_g_per_cm3": 5.38, "volume_Å3_per_atom": 30.58, "magnetic_order": "ferromagnetic", "kind_of_order_is_decided_in_this_method": false, "net_moment_μB_per_formula_unit": 14.0, "dimensions_of_bonding": 2, "is_polar": false, "nearest_neighbours_Å": {"Eu–S": 2.96, "Eu–Br": 2.98}, "neighbours": {"Eu": "3 S at 2.96 Å and 3 Br at 2.98 Å [EuS₃Br₃ octahedron]", "S": "6 Eu at 2.96 Å", "Br": "3 Eu at 2.98 Å"}, "lowest_mixture_of_other_formulas": [{"formula": "EuBr2", "space_group": "P4/n", "share_of_atoms": 0.6, "formation_energy_eV_per_atom": -2.329, "structure_is_from": "the Materials Project"}, {"formula": "EuS", "space_group": "Fm-3m", "share_of_atoms": 0.4, "formation_energy_eV_per_atom": -2.493, "structure_is_from": "the Materials Project"}], "energy_above_that_mixture_meV_per_atom": 57}, "notes_on_the_results": {"notes": ["Through its 3 S and 3 Br, Eu shares edges with 9 Eu, and corners with 3 Eu (Eu–S–Eu 180°).", "The strongest bonds, judged by their lengths, form layers, and the shortest contact between those is Br–Br at 3.93 Å.", "The formation energy is relative to distorted bcc Eu (antiferromagnetic in r²SCAN+rVV10), orthorhombic S₈ and solid Br₂.", "The magnetic order is undecided, since the lowest states are too close to rank with confidence.", "The band gap is indirect, from Γ to the zone-boundary point k = (0, 0.5, 1). Both edges of the gap belong to the majority spin. The least direct gap within one spin lies at the zone-boundary point k = (0, 0.5, 1). r²SCAN puts europium's filled 4f states too high, so the real gap may be much wider than r²SCAN's. Here k is in the reciprocal axes of the conventional cell."]}, "run_times": {"relaxation_and_ground_state": ["The learned potential PET-OMat, first guess at the structure, which DFT may not use (5 atoms): 8 s on 4 vCPUs (AMD EPYC).", "r²SCAN+rVV10 single point, 12 runs (spin-polarised): from 5 s (5 atoms, 64 k-points) to 23 s (5 atoms, 392 k-points, light settings) on 4 vCPUs, summing to 2.1 min.", "r²SCAN+rVV10 single point, 8 runs (spin-polarised, light settings): from 8 s (10 atoms, 72 k-points) to 15 s (10 atoms, 196 k-points) on 16 vCPUs, summing to 87 s.", "r²SCAN+rVV10 relaxation, 2 runs (5 atoms, 121 k-points, spin-polarised): 18 s (2 steps) and 23 s (7 steps) on 4 vCPUs (Intel Xeon).", "r²SCAN+rVV10 relaxation, 2 runs (spin-polarised, 2 steps): 10 s (5 atoms, 338 k-points) and 10 s (10 atoms, 169 k-points) on 16 vCPUs (Intel Xeon).", "r²SCAN+rVV10 single point with band energies (5 atoms, 338 k-points, bands at 89 k-points, spin-polarised): 7 s on 16 vCPUs (AMD EPYC).", "r²SCAN+rVV10 single point with band energies (5 atoms, 338 k-points, bands at 21 k-points, spin-polarised): 12 s on 4 vCPUs (AMD EPYC).", "Together these used 43 vCPU-minutes."]}}